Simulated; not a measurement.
{"material": "amorphous Ge₁₃Sb₅Se₈₂", "nominal_atomic_percent": {"Ge": 13.0, "Sb": 5.0, "Se": 82.0}, "how_its_cells_were_made": "A learned potential (a NEP) cooled 6 melts of about 100 atoms (starting temperature 1200 K) at 0.7 K/ps, under 0.3 GPa, and another, PET-MAD, annealed them. VASP, in r²SCAN+rVV10 without spin, then relaxed each glass's atoms and volume at 0 K. The melts were cooled under a load, which was chosen to bring six trial glasses near their measured densities. So fast a quench leaves more disorder than a real glass has, and the composition may really crystallise or unmix.", "cell": "Number 4 of 6. One cell's values scatter about the glass's.", "atoms_in_the_cell": {"Ge": 13, "Sb": 6, "Se": 83}, "structure": {"method": "A learned potential's quench, last relaxed in r²SCAN+rVV10 by our DFT code.", "cubic_cell_side_angstrom": 14.51, "positions_angstrom": {"Ge": [[3.91, 4.73, 1.84], [5.05, 0.59, 12.97], [6.59, 9.07, 4.61], [12.21, 4.28, 14.32], [2.66, 7.89, 7.59], [14.24, 4.77, 9.79], [3.03, 10.85, 9.75], [4.96, 2.91, 8.17], [11.79, 6.21, 7.37], [5.99, 0.32, 6.12], [11.96, 1.01, 0.92], [12.97, 9.26, 5.27], [3.17, 7.45, 0.6]], "Sb": [[9.49, 11.45, 13.44], [11.89, 9.06, 2.09], [7.43, 11.96, 2.28], [9.05, 6.32, 4.71], [14.18, 14.21, 5.83], [4.5, 13.73, 9.07]], "Se": [[3.31, 8.12, 12.81], [13.86, 9.95, 0.58], [7.66, 1.85, 6.91], [11.49, 7.27, 13.08], [12.92, 1.53, 4.43], [4.63, 12.43, 2.17], [14.35, 3.69, 7.66], [10.35, 14.41, 6.43], [4.65, 10.12, 5.53], [7.14, 13.97, 12.6], [6.47, 3.85, 6.58], [4.11, 8.82, 9.18], [7.85, 0.1, 2.86], [6.35, 12.89, 7.39], [12.73, 13.87, 13.88], [1.81, 5.55, 1.02], [9.95, 12.08, 1.42], [1.76, 1.39, 2.53], [8.54, 9.94, 5.63], [1.55, 3.19, 4.01], [5.24, 6.67, 1.51], [10.75, 11.44, 9.25], [3.74, 11.02, 0.6], [3.14, 6.14, 11.57], [2.6, 12.3, 7.92], [4.87, 1.14, 0.76], [2.53, 9.39, 1.86], [11.05, 13.34, 10.59], [1.24, 11.01, 11.35], [14.23, 12.21, 10.05], [13.45, 1.31, 10.37], [0.09, 3.07, 11.43], [6.48, 6.74, 5.0], [4.91, 11.79, 10.85], [7.63, 7.99, 8.19], [7.02, 9.33, 2.29], [0.24, 10.35, 6.41], [9.1, 8.93, 14.03], [6.95, 8.5, 13.04], [11.05, 5.62, 1.42], [5.41, 2.69, 11.87], [12.58, 10.72, 13.28], [3.28, 5.63, 7.12], [6.43, 1.98, 9.82], [9.67, 5.23, 7.01], [11.52, 0.17, 3.11], [6.6, 6.27, 9.41], [2.27, 13.94, 3.72], [3.19, 4.19, 9.05], [13.58, 2.76, 0.96], [7.33, 9.91, 9.47], [0.55, 14.35, 9.43], [1.11, 6.68, 10.4], [3.86, 1.23, 6.8], [9.87, 1.8, 0.07], [9.45, 9.91, 10.51], [8.61, 4.03, 3.56], [12.47, 8.9, 11.76], [0.24, 12.68, 3.82], [3.13, 8.36, 5.26], [5.74, 0.57, 3.75], [7.01, 6.18, 13.01], [9.27, 0.32, 9.96], [5.45, 3.43, 0.59], [1.56, 0.79, 13.46], [13.5, 7.64, 3.63], [11.88, 10.89, 3.97], [0.48, 8.75, 8.12], [8.25, 12.13, 4.76], [11.43, 8.52, 6.95], [13.52, 5.89, 13.22], [3.75, 3.99, 4.09], [0.39, 13.68, 0.2], [6.84, 11.87, 13.71], [10.82, 3.05, 12.82], [10.31, 2.28, 9.4], [3.11, 13.83, 12.34], [10.94, 4.12, 3.24], [11.3, 1.86, 7.15], [8.15, 5.61, 11.03], [13.72, 5.4, 6.19], [12.12, 12.85, 6.77], [12.12, 5.89, 9.72]]}}, "density": {"method": "The volume that VASP's r²SCAN+rVV10 gave after the learned potential's quench.", "known_error": "It was about 4% under the measured density in 32 chalcogenide glasses and films.", "g_per_cm3": 4.47}, "thermal_conductivity": {"method": "Calculated by the harmonic theory of Allen and Feldman, in r²SCAN+rVV10 without spin, by our plane-wave PAW DFT code. That relaxed the cell's atoms again at its volume, to 0.003 eV/Å, and found its force constants by perturbation theory, at 300 eV and Γ. They were interpolated to 4×4×4 wavevectors, with the long-ranged forces of the Born charges. A mode's diffusivity sums its couplings to the others by the heat flux, and we gave that sum's delta function a Gaussian's standard deviation of 0.35 meV, which is four spacings of the lower half of the modes. The modes have Bose–Einstein statistics, and the structure is frozen at every temperature. Anharmonicity, the long free paths of sound waves, any electrons' heat and a film's interfaces are left out.", "known_error": "It usually reads low, and it failed its check on changes. For about 35 chalcogenide glasses and films at room temperature, it gave a median of about 0.75 of the measured value, and 0.6 to 1.15 for eight in ten. Most bulk selenides read about 0.7, as did Ge₂Sb₂Te₅, the best-measured film, while one laboratory's films and two Te-rich glasses mostly read high. It followed the changes among bulk Ge–Ga–Se glasses, but among like tellurides it did worse than assuming none. Other temperatures are unchecked, and many such glasses soften or crystallise below 600 K.", "at_300_k_w_per_m_k": 0.142, "along_x_y_and_z_at_300_k_w_per_m_k": [0.119, 0.158, 0.148], "by_temperature_w_per_m_k": {"100 K": 0.131, "150 K": 0.137, "200 K": 0.14, "250 K": 0.141, "300 K": 0.142, "400 K": 0.143, "500 K": 0.143, "600 K": 0.143}}, "dielectric_response": {"method": "Perturbation theory in r²SCAN+rVV10 by our DFT code, on one shifted k-point, with the ions' part from the harmonic modes at Γ. One soft mode can dominate that part in a cell.", "known_error": "These weren't checked against measurements, and defect levels in a quenched cell's gap can inflate them. In 99 chalcogenide cells the electronic constant was a median 6% above that of a method in VASP, and the static one 9%.", "electronic_dielectric_constant": 8.25, "static_dielectric_constant": 11.2, "mean_born_charges_e": {"Ge": 2.53, "Sb": 2.86, "Se": -0.6}}, "run_times": ["r²SCAN+rVV10 relaxation, perturbation theory with a field and Allen–Feldman sums in our DFT code (102 atoms): 1,083 s on 16 vCPUs (AMD EPYC)."]}